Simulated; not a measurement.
{"formula": "La2NiScO6", "space_group": "P2_1/c", "property": "refractive index and optical absorption", "method": {"name": "r²SCAN+U by independent particles, moved to HSE06's gap, without excitons, local fields, phonons or spin–orbit coupling", "program": "dft", "known_error": "We have no test on magnets, and in our tests on 54 other crystals with direct gaps over 1.2 eV, it missed the refractive index measured below the gap by 3% on average."}, "notes": ["The onsets share the error of HSE06's gap. In our tests on 44 magnetic insulators of 3d metals, HSE06 missed the measured gap, mostly an edge of absorption, by 0.7 eV on average, and was usually too wide.", "The remaining notes are on the crystal's structure and ground state.", "In our tests on oxides, the gap in r²SCAN with a U missed measured ones by 0.5 eV on average, and was about as often too wide as too narrow.", "r²SCAN+U can choose the wrong magnetic order, or give one to a crystal that really has none."], "caution": "Some of these results are doubtful; see the notes after them.", "structure": {"cell": {"a": 5.514, "b": 5.485, "c": 9.755, "beta": 123.05}, "sites": [["La", "4e", 0.2382, 0.0279, 0.7465], ["Ni", "2a", 0, 0, 0], ["Sc", "2d", 0.5, 0, 0.5], ["O", "4e", 0.1654, 0.2297, 0.4575], ["O", "4e", 0.2211, 0.7109, 0.4549], ["O", "4e", 0.3354, 0.0136, 0.2533]], "relaxed_in": "r²SCAN+U (U = 2.4 eV on Ni)", "starting_structure": "a calculated one from the Alexandria database"}, "values": {"refractive_index_at_long_wavelengths": 2.23, "electronic_permittivity": 4.96, "refractive_index_at_589_nm": 2.34, "refractive_index_at_589_nm_by_polarisation": {"at 45° from c": 2.14, "along b": 2.41, "at 11° from a": 2.46}, "birefringence_at_long_wavelengths": 0.223, "birefringence_at_589_nm": 0.318, "abbe_number": null, "onset_of_direct_absorption_at_1_per_μm_eV": 2.68, "onset_above_band_gap_eV": 0.27, "onset_of_direct_absorption_at_10_per_μm_eV": 3.3, "direct_absorption_at_589_nm_per_μm": 0, "efficiency_of_an_ideal_solar_cell_0.5_μm_thick_by_direct_absorption_percent": 8.5}, "ground_state": {"method": "r²SCAN+U", "program": "dft", "energy_above_hull_meV_per_atom": 39, "magnetic_order": "antiferromagnetic"}, "notes_on_the_results": {"notes": ["Every transition is moved up by 1.53 eV, which makes the least direct gap 2.59 eV, as in HSE06. The band gap in HSE06 is 2.41 eV, and without phonons nothing is absorbed between the two.", "The transition across r²SCAN+U's least direct gap is forbidden or nearly so: its Kane energy 2|p|²/m is under 0.01 eV. The first transition at that point whose mean Kane energy is 1 eV or more lies 2.89 eV higher.", "Some polarisation reaches 1 per μm at 2.64 eV, and at 3.38 eV all of them do, a spread of 0.73 eV. The first polarisation lies along a and the last at 47° from c, 74° apart.", "Up to 10 eV, the mean ε₂, smoothed, has peaks of 3.0 at 3.6 eV, 2.4 at 4.9 eV, 2.5 at 6.1 eV and 6.8 at 7.6 eV.", "The mean index rises by 0.1494 from 656 to 486 nm, for an Abbe number of 9.0, which doesn't count, since the crystal absorbs at or near those wavelengths.", "Sunlight (AM1.5G) offers 7.4 mA/cm² above the band gap of 2.41 eV, of which a film 500 nm thick on a mirror, with no reflection at its front, absorbs 4.4 by direct transitions. With only the radiative loss of a perfect absorber with that gap, a film's efficiency would be 8.5%. That is as uncertain as the absorption near the edge.", "The shift exceeds the gap that it corrects, so the strength of the absorption near the edge is uncertain. Where that absorption is strong, the index is uncertain too, even at long wavelengths. In a magnet one shift for all transitions is crude, and those within an ion's own shell, which colour many such crystals, are missing. r²SCAN+U misplaces the f levels of La, so the transitions from or to them are unreliable."]}, "run_times": {"this_property": ["HSE06 single point with band energies (40 atoms, 18 k-points, bands at 7 k-points, spin-polarised): 3.9 min on 32 vCPUs (AMD EPYC).", "r²SCAN+U single point with independent-particle optics, 2 runs (40 atoms, 96 k-points, spin-polarised): 3.9 min (1 k-point for the optics, 186 empty bands) and 1.7 h (247 empty bands) on 16 vCPUs (AMD EPYC).", "Together these used 30 vCPU-hours."]}}